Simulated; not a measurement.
{"formula": "Cu2SiSeS2", "space_group": "Imm2", "property": "band gap under pressure", "method": {"name": "r²SCAN, from cells of slightly less and more volume with the shape and atoms relaxed, at 0 K", "program": "dft", "known_error": "In our tests of r²SCAN on nine mostly stiff crystals without moments, the gap's dE/d ln V was on average 1.0 eV from the measured one and its dE/dP 7 meV per GPa, though a soft crystal's error per GPa can be many times that."}, "notes": ["The remaining notes are on the crystal's structure and ground state.", "r²SCAN puts Cu's and Ag's filled d levels too high, so such a compound's gap is typically 0.6 to 1.1 eV too narrow, and can close."], "values": {"gap_slope_with_pressure_meV_per_GPa": 18.6, "gap_slope_with_log_volume_eV": -1.52, "least_direct_gap_slope_with_log_volume_eV": -1.43, "hydrostatic_bulk_modulus_GPa": 81.9}, "structure": {"cell": {"a": 3.745, "b": 11.058, "c": 5.369}, "sites": [["Cu", "4d", 0, 0.3253, 0], ["Si", "2a", 0, 0, 0.0604], ["Se", "2b", 0, 0.5, 0.2856], ["S", "4d", 0, 0.1631, 0.2633]], "relaxed_in": "r²SCAN", "starting_structure": "a calculated one, made by putting other elements into a structure from the Materials Project or the Crystallography Open Database and relaxing it with the learned potential PET-OMat"}, "ground_state": {"method": "r²SCAN", "program": "dft", "energy_above_hull_meV_per_atom": 4, "band_gap_eV": 0.51, "magnetic_order": "none"}, "notes_on_the_results": {"notes": ["With 2% less and more volume (steps of 0.02 in ln V), and the shape and atoms relaxed, the pressure changes by +1.72 and −1.55 GPa, which is a bulk modulus of 81.9 GPa. Each 1% of volume changes a by 0.33%, b by 0.32% and c by 0.35%.", "The r²SCAN gap changes by +29 meV when squeezed and by −32 meV when stretched, so dE/d ln V is −1.52 eV and dE/dP is 18.6 meV per GPa.", "The least direct gap changes by +27 meV when squeezed and by −30 meV when stretched, so its dE/d ln V is −1.43 eV and its dE/dP is 17.5 meV per GPa."]}, "run_times": {"this_property": ["r²SCAN relaxation in a fixed cell, 6 runs (6 atoms, 320 k-points): from 22 s (2 steps) to 53 s (6 steps) on 4 vCPUs, summing to 4.0 min.", "r²SCAN single point with band energies, 3 runs (6 atoms, 192 k-points, bands at 48 k-points): 12 to 19 s each on 4 vCPUs, summing to 44 s.", "Together these used 19 vCPU-minutes."]}}